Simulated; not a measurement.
{"formula": "La2PtZn4Ge3", "space_group": "P-4m2", "property": "plasma frequency and Fermi velocity", "method": {"name": "r²SCAN", "program": "The DFT code and BoltzTraP2 26.3.1", "known_error": "In our tests on 28 metals, its plasma frequencies missed the measured ones by 13% in the median and were mostly too high, most of all in the magnets Fe and FeSn, at 1.7 and 2.6 times the measured."}, "notes": ["BoltzTraP2 interpolated the bands from 252 irreducible k-points. The sums over the Fermi surface are at 300 K, without spin–orbit coupling. The plasma frequency is Drude's, unscreened. All electrons are taken to have one mean free path λ, which isn't calculated. Correlations that make electrons heavier are left out."], "structure": {"cell": {"a": 4.284, "c": 10.574}, "sites": [["La", "2g", 0, 0.5, 0.245], ["Pt", "1a", 0, 0, 0], ["Zn", "1c", 0.5, 0.5, 0.5], ["Zn", "1d", 0, 0, 0.5], ["Zn", "2g", 0, 0.5, 0.8707], ["Ge", "1b", 0.5, 0.5, 0], ["Ge", "2g", 0, 0.5, 0.6368]], "relaxed_in": "r²SCAN", "starting_structure": "a calculated one from the Alexandria database"}, "values": {"plasma_frequency_eV": 3.77, "rms_fermi_velocity_1e5_m_per_s": 5.47, "resistivity_times_mean_free_path_1e-16_ohm_m2": 21.1, "lowest_plasma_frequency_eV": 2.27, "highest_plasma_frequency_eV": 4.33, "resistivity_times_mean_free_path_along_best_axis_1e-16_ohm_m2": 17.1, "resistivity_times_mean_free_path_along_worst_axis_1e-16_ohm_m2": 40.0}, "ground_state": {"method": "r²SCAN", "program": "dft", "energy_above_hull_meV_per_atom": 59, "magnetic_order": "none"}, "notes_on_the_results": {"notes": ["The plasma frequency is 4.33 eV in the ab plane and 2.27 along c, with a root mean square of 3.77. On their own k-mesh, these sums have 0.35 states per eV and atom at the Fermi level.", "The resistivity times λ is 17.1 × 10⁻¹⁶ Ω m² in the ab plane and 40.0 along c, with a harmonic mean of 21.1."]}, "run_times": {"this_property": ["r²SCAN single point with band energies (10 atoms, 256 k-points, bands at 50 k-points): 18 s on 4 vCPUs (AMD EPYC).", "r²SCAN single point with band energies, 4 runs (10 atoms, 256 k-points): from 13 s (bands at 115 k-points) to 26 s (bands at 320 k-points) on 16 vCPUs (AMD EPYC), summing to 83 s.", "BoltzTraP2, band interpolation and Boltzmann transport, 3 runs (10 atoms, 4 bands): from 5 s (50 irreducible k-points) to 5 s (252 irreducible k-points) on 4 vCPUs (AMD EPYC), summing to 15 s.", "Together these used 24 vCPU-minutes."]}}